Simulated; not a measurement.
{"formula": "TbCd2", "space_group": "P6/mmm", "property": "optical response and colour of a metal", "method": {"name": "r²SCAN", "program": "our DFT code", "known_error": "In our tests on 21 metals, its reflectance near 633 nm missed the measured one by 4 percentage points in the median, but by 19 to 28 in copper, TiN and AuAl₂, and in an earlier test by 38 in VN."}, "notes": ["The spectrum is that of independent particles, without local fields or spin–orbit coupling. The free electrons' damping isn't calculated, but taken as 0.1 eV. The transitions between bands are smeared by 0.1 eV, and their lifetimes, which would smooth peaks and dips, are left out.", "A reflectance is a flat surface's at normal incidence, and the colour is that of its mirror reflection in daylight. They and ε are means over polarisations. The film is free-standing and has that mean ε, and the sunlight is AM1.5G. The sphere is far smaller than the wavelength, and a value for a range is a mean over photon energy. The dip is the lowest clear local minimum from 390 to 750 nm, and its place is only rough.", "These are the figures of the magnetic order that is given, and can change much with that order. The plasma energy and colour can be far off if the moments are false. The 4f electrons of Tb are held in the core, so every transition from or to them is missing.", "The lowest plasmon is taken as the first energy at which ε₁ rises through zero with an ε₂ under 2, or under 5 if that zero is sharp. The strongest peak of energy loss can lie far higher.", "The remaining notes are on the crystal's structure and ground state.", "Tb is calculated as trivalent, with its 4f electrons held in the core, so their moment and levels are left out. Its PAW file is pslibrary's, regenerated with an added f projector that was set by agreement with VASP."], "caution": "The crystal's structure or ground state is in some doubt; see the notes after the results.", "values": {"unscreened_plasma_energy_of_free_electrons_eV": 5.17, "least_unscreened_plasma_energy_over_polarisations_eV": 4.5, "polarisation_of_plasmon_and_onset": "along c", "lowest_plasmon_eV": 7.35, "interband_onset_eV": null, "reflectance_percent": {"450 nm": 42, "550 nm": 46, "633 nm": 57, "650 nm": 59}, "permittivity_at_633_nm": {"ε1": -7.0, "ε2": 12}, "dip_in_reflectance": {"wavelength_nm": 440, "reflectance_percent": 42}, "interband_ε2": {"0.5 eV": 21, "0.75 eV": 18, "1 eV": 23, "1.25 eV": 20, "1.5 eV": 22, "2 eV": 11, "3 eV": 11, "5 eV": 7.8}, "plasmonic_quality_−ε1/ε2_at_633_nm": 0.59, "colour_CIELAB": {"L*": 75, "a*": 7, "b*": 6, "C*": 10}, "sunlight_absorbed_by_an_opaque_piece_percent": 42, "daylight_through_a_10_nm_film_percent": 43, "width_of_hyperbolic_range_eV": 0.0, "absorption_of_a_small_sphere_in_water_um2_per_um3": {"400 to 700 nm": 21, "700 to 1350 nm": 6.6}, "mean_interband_ε2_from_800_to_2500_nm": 20}, "structure": {"cell": {"a": 4.907, "c": 3.49}, "sites": [["Tb", "1a", 0, 0, 0], ["Cd", "2d", "1/3", "2/3", 0.5]], "relaxed_in": "r²SCAN", "starting_structure": "a measured one from the Crystallography Open Database"}, "ground_state": {"method": "r²SCAN", "program": "our DFT code", "energy_above_hull_meV_per_atom": 0, "magnetic_order_without_4f_moments": "ferromagnetic", "kind_of_order_is_decided_in_this_method": false}, "notes_on_the_results": {"notes": ["The free electrons' plasma energy is 5.17 eV (4.5 across c and 6.3 along c). The plasmon is given for light polarised along c, where the crystal conducts best. With the transitions between bands, the lowest plasmon lies at 7.35 eV, where that polarisation's ε₁ rises through zero and ε₂, with the free electrons' part, is 1.8. By axis, the lowest plasmons are: none under 8 eV (a zero at 2.17 eV is too damped) across c and 7.35 eV along c.", "Up to 8 eV, the mean ε₂ of the transitions between bands has local peaks of 24 at 1.1 eV, 12 at 3.2 eV and 8.0 at 5.1 eV. For light polarised along c, the ε₂ of the transitions between bands is already over 1 at 0.3 eV, the lowest energy that is looked at, so no onset is given. A clear window, in which it stays under 1 just above the plasmon, is looked for only where the plasmon lies under 5 eV.", "At 633 nm, by axis, ε is −3.0 + 10i across c and −15 + 15i along c. Depending on the polarisation, it reflects 50% across c and 73% along c, a contrast of 23 points.", "Between 0.5 and 5 eV, a small sphere of it in water absorbs with its most prominent peak at 4.64 eV, where its cross-section for each volume is 79 μm² per μm³ and ε is −1.5 + 5.1i for the polarisation that absorbs most. The sphere's plasmon needs ε₁ near −3.5 and a small ε₂.", "From 2.18 eV to 3.54 eV, ε₁ is negative for one polarisation and positive for another, and that is the widest of several such stretches. But to count as hyperbolic it has to be larger in size than ε₂ in both, and no such range is 0.05 eV wide. Within that stretch it comes nearest at 2.64 eV, where ε is 5.3 + 9.4i across c and −5.2 + 7.6i along c.", "The remaining notes are on the crystal's structure and ground state.", "The magnetic order is undecided, since the lowest states are too close to rank with confidence. DFT often gives a metal weak moments, outside its 4f shells, that the real one lacks, so this one's may not be real."]}, "run_times": {"this_property": ["Our DFT code, r²SCAN single point with independent-particle optics (3 atoms, 3,724 k-points, 26 empty bands, spin-polarised): 14 min on 4 vCPUs (AMD EPYC)."]}}